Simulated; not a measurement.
{"formula": "BaAu2SbSe4", "space_group": "I222", "property": "relaxed structure and formation energy", "method": {"name": "r²SCAN+rVV10", "program": "our DFT code"}, "notes": ["A learned potential took the relaxation's first steps, and DFT finished it. No distortion of lower symmetry was looked for, except any that an order of spins or orbitals brings, so the crystal may be unstable against one.", "The values with spin–orbit coupling rest on a further run, with no atom moved and the spins started along c. All the others leave it out. In our tests on six compounds, our DFT code and VASP differed by 0.01 eV per atom on average in the coupling's effect on the formation energy.", "The hull is built from a list of measured and predicted phases of these elements, in the same method. Most of those were relaxed by a learned potential and then loosely by DFT, which in a few left the potential's cell as it was.", "In our tests the cohesive energies of 22 transition metals missed by 0.4 eV per atom on average, and a compound carries its elements' errors in proportion.", "The states at the Fermi level are averaged over about 0.1 eV.", "The formation energy is relative to bcc Ba, fcc Au, rhombohedral Sb and trigonal Se.", "Our list of phases has no other structure of this formula, so none was compared."], "caution": "Some of these results are doubtful; see the notes after them.", "values": {"formation_energy_eV_per_atom": -0.634, "energy_above_hull_meV_per_atom": 120, "cohesive_energy_eV_per_atom": 3.57, "band_gap_eV": 0.0, "states_at_fermi_level_per_eV_per_atom": 0.32, "unenhanced_sommerfeld_coefficient_mJ_per_K2_per_mol_of_atoms": 0.76, "density_g_per_cm3": 6.92, "volume_Å3_per_atom": 29.05, "magnetic_order": "ferromagnetic", "kind_of_order_is_decided_in_this_method": false, "net_moment_μB_per_formula_unit": 0.86, "formation_energy_with_spin_orbit_eV_per_atom": -0.622, "band_gap_with_spin_orbit_eV": 0.0, "states_at_fermi_level_with_spin_orbit_per_eV_per_atom": 0.66, "dimensions_of_bonding": 3, "is_polar": false, "nearest_neighbours_Å": {"Au–Se": 2.45, "Sb–Se": 2.66, "Ba–Se": 3.4}, "neighbours": {"Ba": "8 Se (4 at 3.40 and 4 at 3.52 Å)", "Au": "4 Se (2 at 2.45 and 2 at 3.15 Å, the nearest two 175° apart) and 1 Au at 2.95 Å [AuSe₄, with angles of 82, 96, 137 and 175°]", "Sb": "4 Se at 2.66 Å [SbSe₄ tetrahedron]", "Se": "2 Au at 2.45 and 3.15 Å, 1 Sb at 2.66 Å and 2 Ba at 3.40 and 3.52 Å"}, "shortest_distances_of_other_pairs_Å": {"Au–Sb": 3.72}, "lowest_mixture_of_other_formulas": [{"formula": "Ba4Sb4Se11", "space_group": "Pnnm", "share_of_atoms": 0.594, "formation_energy_eV_per_atom": -1.224, "structure_is_from": "the Materials Project"}, {"formula": "AuSe", "space_group": "C2/m", "share_of_atoms": 0.312, "formation_energy_eV_per_atom": -0.088, "structure_is_from": "the Materials Project"}, {"formula": "Au", "share_of_atoms": 0.094}], "energy_above_that_mixture_meV_per_atom": 120}, "structure": {"cell": {"a": 6.837, "b": 8.07, "c": 8.426}, "sites": [["Ba", "2a", 0, 0, 0], ["Au", "4j", 0, 0.5, 0.1752], ["Sb", "2c", 0, 0, 0.5], ["Se", "8k", 0.2205, 0.189, 0.3133]], "relaxed_in": "r²SCAN+rVV10", "before_relaxation": {"source": "a calculated one from the Alexandria database", "space_group": "I222", "cell": {"a": 6.829, "b": 8.278, "c": 8.67}, "sites": [["Ba", "2a", 0, 0, 0], ["Au", "4j", 0, 0.5, 0.1772], ["Sb", "2c", 0, 0, 0.5], ["Se", "8k", 0.2169, 0.1868, 0.3122]]}}, "notes_on_the_results": {"notes": ["Through its 8 Se, Ba shares edges with 8 Au and 2 Sb, and corners with 8 Ba and 4 Sb. Through its 4 Se, Au shares edges with 4 Ba, and corners with 4 Au (Au–Se–Au 152°) and 4 Sb. Through its 4 Se, Sb shares edges with 2 Ba, and corners with 4 Ba and 8 Au.", "The magnetic order is undecided, since no order with opposed spins was tried. DFT often gives a metal weak moments that the real one lacks, so this one's may not be real.", "Spin–orbit coupling's change in the states at the Fermi level is so large that it may come from a sharp peak in the density of states, and is then unreliable."], "on_the_method": {"known_error": "On compounds with a large volume per atom in our tests, it missed measured formation enthalpies by 0.06 eV per atom and volumes by 1.7% on average. Its competing phases and elements may have used any of our builds. Put on one zero, their energies agreed within 0.13 meV per atom in nine of ten, but about one magnetic run in fifty ended in another state."}}, "run_times": {"relaxation_and_ground_state": ["The learned potential PET-MAD, first guess at the structure, which DFT may not use (8 atoms): 17 s on 4 vCPUs (AMD EPYC).", "Our DFT code, r²SCAN+rVV10 single point, 5 runs (8 atoms): from 10 s (144 k-points, light settings) to 34 s (360 k-points) on 4 vCPUs (AMD EPYC), summing to 1.8 min.", "Our DFT code, r²SCAN+rVV10 single point (8 atoms, 360 k-points, spin-polarised): 19 s on 16 vCPUs (AMD EPYC).", "Our DFT code, r²SCAN+rVV10 relaxation, 2 runs (8 atoms, 192 k-points, 6 steps): 24 s and 29 s (spin-polarised) on 16 vCPUs (AMD EPYC).", "Our DFT code, r²SCAN+rVV10 single point with band energies, 2 runs (8 atoms, 360 k-points, spin-polarised): 20 s (bands at 9 k-points) and 50 s (bands at 176 k-points) on 16 vCPUs (AMD EPYC).", "Our DFT code, r²SCAN+rVV10 single point with density of states (8 atoms, 108 k-points, 864-point k-mesh for the density of states, spin-polarised): 33 s on 16 vCPUs (AMD EPYC).", "Our DFT code, r²SCAN+rVV10+SOC single point with density of states (8 atoms, 108 k-points, 864-point k-mesh for the density of states): 2.3 min on 16 vCPUs (AMD EPYC).", "Together these used 91 vCPU-minutes."]}}